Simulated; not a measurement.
{"material": "amorphous Ti₇₃Ta₁₄Zn₁₃ oxide", "nominal_atomic_percent": {"O": 65.99, "Ta": 4.76, "Ti": 24.83, "Zn": 4.42}, "how_its_cells_were_made": "The learned potential PET-MAD-S 1.6 cooled 6 melts of about 99 atoms (starting temperature 2900 to 3400 K) at 63 to 76 K/ps, with its pressure corrected to DFT's, to 45% of their starting temperature, and then to 300 K in a few ps. VASP, in r²SCAN+rVV10 without spin, then relaxed each glass's atoms and volume at 0 K. Springs kept the hot anions from pairing. So fast a quench leaves more disorder than a real glass has, and the composition may really crystallise or unmix.", "cell": "Number 6 of 6. One cell's values scatter about the glass's.", "atoms_in_the_cell": {"O": 65, "Ta": 4, "Ti": 25, "Zn": 5}, "structure": {"method": "A learned potential's quench, last relaxed in r²SCAN+rVV10 by our DFT code.", "cubic_cell_side_angstrom": 10.379, "positions_angstrom": {"O": [[4.63, 7.65, 9.59], [0.4, 2.71, 0.92], [7.53, 1.34, 0.25], [5.06, 6.45, 4.62], [4.65, 3.35, 3.56], [5.95, 1.45, 5.22], [1.47, 7.94, 10.16], [5.44, 3.47, 0.94], [2.62, 0.53, 6.4], [9.14, 9.42, 10.12], [2.51, 5.35, 4.3], [8.05, 6.95, 4.05], [7.14, 4.61, 9.59], [7.86, 5.35, 6.82], [4.69, 2.69, 8.56], [5.16, 8.74, 2.83], [9.82, 0.86, 2.24], [9.79, 8.61, 3.81], [10.35, 4.57, 9.38], [0.51, 2.69, 6.24], [3.47, 5.53, 6.53], [6.87, 4.5, 3.07], [1.3, 7.32, 2.95], [8.43, 0.22, 5.27], [1.29, 5.69, 0.65], [0.57, 2.52, 3.75], [2.17, 7.28, 7.79], [3.89, 8.27, 6.46], [7.82, 9.3, 2.22], [3.78, 6.45, 1.77], [6.38, 9.03, 5.29], [7.57, 1.54, 3.03], [0.03, 5.9, 5.06], [2.62, 3.82, 2.02], [1.42, 8.08, 5.58], [2.95, 1.36, 1.07], [0.49, 9.55, 7.72], [5.24, 5.22, 8.03], [7.66, 7.52, 9.27], [5.38, 10.31, 7.74], [6.58, 6.66, 1.2], [2.15, 2.75, 8.5], [5.96, 7.46, 7.52], [10.03, 6.96, 8.57], [2.83, 1.47, 3.52], [8.84, 8.08, 6.44], [8.45, 2.98, 4.81], [0.77, 0.48, 10.37], [8.47, 3.94, 1.17], [7.69, 9.73, 7.94], [3.25, 3.13, 5.94], [3.04, 5.36, 9.09], [3.78, 9.32, 0.98], [1.73, 9.92, 2.21], [7.23, 2.0, 7.59], [3.22, 9.25, 4.17], [5.19, 1.02, 2.28], [2.93, 9.86, 8.75], [0.67, 0.29, 4.65], [5.95, 4.05, 5.5], [1.1, 5.01, 7.33], [0.15, 5.0, 2.72], [9.64, 2.07, 8.9], [6.31, 9.24, 0.28], [9.22, 6.93, 1.48]], "Ta": [[5.01, 7.75, 1.14], [2.11, 9.58, 0.04], [9.34, 8.64, 8.24], [2.14, 5.66, 2.37]], "Ti": [[1.25, 1.54, 2.18], [6.79, 0.56, 6.61], [6.87, 0.38, 1.68], [6.99, 5.89, 8.3], [9.5, 1.25, 0.07], [8.14, 8.19, 0.75], [1.23, 9.06, 3.93], [8.21, 8.68, 4.92], [3.69, 10.24, 2.66], [1.91, 1.81, 5.26], [6.17, 8.9, 8.71], [4.82, 8.22, 4.81], [1.22, 6.14, 9.16], [6.43, 2.73, 4.02], [6.83, 4.71, 1.28], [4.15, 6.78, 7.89], [1.62, 6.18, 5.98], [4.04, 2.69, 1.85], [0.52, 3.25, 8.05], [4.18, 4.49, 5.02], [10.16, 4.4, 0.87], [9.28, 1.35, 4.01], [9.76, 6.75, 3.28], [3.56, 4.0, 7.96], [2.19, 9.13, 7.0]], "Zn": [[7.64, 3.5, 6.58], [10.13, 4.05, 4.69], [6.91, 5.68, 4.84], [6.5, 2.72, 9.37], [3.77, 1.1, 8.0]]}}, "density": {"method": "The volume that VASP's r²SCAN+rVV10 gave after the learned potential's quench.", "known_error": "It was 4% from the measured density (root mean square) in 45 oxide glasses and dense films.", "g_per_cm3": 4.88}, "thermal_conductivity": {"method": "Calculated by the harmonic theory of Allen and Feldman, in r²SCAN+rVV10 without spin, by our plane-wave PAW DFT code. That relaxed the cell's atoms again at its volume, to 0.003 eV/Å, and found its force constants by perturbation theory, at 500 eV and Γ. They were interpolated to 4×4×4 wavevectors, with the long-ranged forces of the Born charges. A mode's diffusivity sums its couplings to the others by the heat flux, and we gave that sum's delta function a Gaussian's standard deviation of 1.2 meV, which is four spacings of the lower half of the modes. The modes have Bose–Einstein statistics, and the structure is frozen at every temperature. Anharmonicity, the long free paths of sound waves, any electrons' heat and a film's interfaces are left out.", "known_error": "It usually reads low, and it failed its check on films. For about 55 bulk oxide glasses at room temperature, it gave a median 0.8 of the measured value, and 0.65 to 1.1 for eight in ten. About a quarter of those were measured as diffusivities, which we multiplied by our own heat capacities. For 19 oxide and nitride films the median was 0.8 too, but that range was 0.5 to 1.6, and it predicted the changes between one laboratory's films no better than assuming none. In–Zn and In–Ga–Zn oxides read 0.45 to 0.75, and no oxide of Hf or Zr could be checked. Other temperatures are nearly unchecked, and the cold values can be much lower still, as Si₃N₄'s was at 100 K.", "at_300_k_w_per_m_k": 1.07, "along_x_y_and_z_at_300_k_w_per_m_k": [1.07, 1.13, 1.01], "by_temperature_w_per_m_k": {"100 K": 0.464, "150 K": 0.693, "200 K": 0.862, "250 K": 0.984, "300 K": 1.07, "400 K": 1.18, "500 K": 1.24, "600 K": 1.28}}, "dielectric_response": {"method": "Perturbation theory in r²SCAN+rVV10 by our DFT code, on a shifted 2×2×2 mesh, with the ions' part from the harmonic modes at Γ. One soft mode can dominate that part in a cell.", "known_error": "These weren't themselves checked against measurements. In 356 oxide cells both constants were a median 2% above those of a method in VASP, whose static constant erred by about 25% against measured oxides. That one was 1.6 to 1.8 times too high for five of nine films with much La or Zr, and only 0.4 to 0.6 of the four highest measured constants, those of Nb₂O₅, SrTa₂O₆, LaLuO₃ and a bismuth borate.", "electronic_dielectric_constant": 5.49, "static_dielectric_constant": 34.2, "mean_born_charges_e": {"O": -2.63, "Ta": 6.76, "Ti": 5.26, "Zn": 2.45}}, "run_times": ["r²SCAN+rVV10 relaxation, perturbation theory with a field and Allen–Feldman sums in our DFT code (99 atoms): 534 s on 16 vCPUs (AMD EPYC)."]}